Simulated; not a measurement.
{"material": "amorphous SiO₂/largely crystalline HfO₂ with an oxide layer of 75% Dy and 25% Ti", "family": "dipole layers between amorphous silica and largely crystalline hafnia", "design": {"dopant": "Dy", "codopant": "Ti", "share": 25}, "added_cations_1e14_per_cm2": {"Dy": 5.44, "Ti": 1.81}, "method": "Learned potentials made this structure. NEP89 quenched the two films, and PET-MAD relaxed them, and then, with every mass set to 25 u, melted the middle of the stack at 5000 K, held it at 3200 K for 4.5 ps, cooled it to 1400 K in 9 ps and then to 100 K, and relaxed it. r²SCAN in our DFT code at 500 eV (PAW, Γ point, dipole correction) then relaxed it for up to 12 steps, towards 0.12 eV/Å. Atoms tagged 0 stayed where the potentials put them, and those tagged 2 moved as one body. The undoped stacks' and crystalline oxides' values were calculated beforehand in our DFT code, with the same PAW files. A threshold shift is the vacuum step of a blank, which is the same stack with a layer of HfO₂, less this stack's. The learned potential is poor for open 4f shells, so it melted Y in place of Dy, and only the DFT relaxation tells the two apart. There Dy is trivalent, with its 4f electrons held in the core, so their levels are left out of the gap.", "check_against_measurements": "This method missed its check: for six elements, differences between mean shifts were 0.32 V off, where 0.25 was allowed and predicting no change gives 0.44. That supports a large change's direction, and not its size. The other quantities are unchecked. Measured with Dy alone, in other stacks: about −0.25 V from a 1 nm cap, of which an unknown share reached the interface (Van Elshocht et al., Journal of Vacuum Science and Technology B 27, 209, 2009). Measured with Ti alone, in other stacks: about +0.25 V for 1 nm of its oxide (Maeng et al., Applied Physics Letters 96, 082905, 2010).", "limits": "There is no silicon channel, gate metal or fixed charge, and the layer was put at the interface by hand. The potentials have no explicit long-range electrostatics. PET-MAD's energies favour large dipoles more than r²SCAN's do, so it probably exaggerates differences between layers. The slab's free faces can set its gap. The melt's height is fixed by an assumed volume for each oxide, which the added thickness mostly repeats.", "note": "This is one small glass. Its step scatters from glass to glass by 0.6 to 1.2 V, depending on the layer, so only the mean of many is a prediction. A state's shares are as our DFT code divides it among the atoms, and another division would give other shares.", "caution": "Some of these results are doubtful; see the notes after them.", "zero_of_the_shifts": "The blank only adds HfO₂ to HfO₂, which should shift nothing, yet its vacuum step lies 0.26 ± 0.05 V from that of the stack with no layer, for an unknown cause. So the zero of these shifts is unsure by about that much, and those from the blank were mostly more negative than the measured ones. This layer's mean shift is negative from the blank and positive from the stack with no layer, so the calculation doesn't show which way it moves a threshold.", "threshold_shift_of_all_cells_V": {"mean": -0.188, "standard_error": 0.069, "cells": 127, "mean_from_the_stack_with_no_layer": 0.077}, "r2SCAN": {"vacuum_step_hafnia_less_silica_eV": -0.706, "slab_gap_eV": 3.059, "highest_filled_state_shares": {"O": 0.96, "Si": 0.0, "Hf": 0.04, "Dy": 0.0, "Ti": 0.0}, "lowest_empty_state_shares": {"O": 0.18, "Si": 0.0, "Hf": 0.03, "Dy": 0.02, "Ti": 0.77}, "threshold_shift_V": -0.814, "largest_force_left_eV_per_angstrom": 0.116, "dopants": {"Dy": {"effective_coordination_number": 6.06, "oxygen_bond_angstrom": 2.311, "share_of_its_oxygens_on_Si": 0.14, "share_of_its_oxygens_on_Hf": 0.83}, "Ti": {"effective_coordination_number": 4.22, "oxygen_bond_angstrom": 1.861, "share_of_its_oxygens_on_Si": 0.22, "share_of_its_oxygens_on_Hf": 0.44}}, "Si_O_Si_bridges": 44, "oxygens_on_one_Si": 8, "O_O_bonds": 0}, "structure_from_the_learned_potentials": {"cell_angstrom": [10.5, 10.5, 29.0], "elements": "O Si O Si O O O Si O O Si Si O O Si Si O Si O Si O O O O O O Si O O Si Si O Si O O O O O O O O O Si O Si Si Si Si O O O O O O O O Si Si O O O O Si Si O O Si O O O O Si O O Hf O Hf O O O O O O O Hf Hf O Hf O O O O O O O O O O O Hf O Hf O O O Hf Hf O Hf O Hf O O O O Hf O O O O O Hf Hf Hf O Hf O Hf O O O O O Hf Hf O Hf Hf Hf O Hf O Hf O Dy O Dy Dy O Dy O O Ti O O O Dy O O O O O O Ti Dy", "tags": "100110101110011100010110001110011100100000011001011110001000101100111110121121111111111222122111222222212111222122212121222111112221211222211122111111111111111111111", "positions_angstrom": [[6.134, 0.894, 12.115], [8.084, 5.656, 6.496], [2.458, 1.23, 7.692], [0.869, 1.65, 11.693], [4.101, 6.257, 9.876], [4.621, 7.228, 5.401], [2.624, 3.12, 9.713], [8.967, 0.831, 7.081], [3.743, 7.217, 12.539], [5.932, 8.054, 10.286], [3.127, 3.409, 11.231], [7.81, 8.662, 6.698], [7.625, 8.585, 8.331], [8.269, 6.998, 10.494], [3.177, 6.448, 11.229], [6.613, 9.204, 9.391], [8.011, 5.58, 8.125], [2.859, 3.557, 5.663], [8.404, 7.239, 6.169], [6.923, 7.358, 11.392], [5.014, 1.647, 7.139], [7.498, 10.149, 10.38], [10.087, 2.651, 11.791], [6.356, 9.006, 6.066], [0.539, 3.223, 7.861], [4.599, 8.04, 7.865], [6.058, 2.297, 11.234], [9.195, 4.603, 10.292], [6.516, 6.117, 12.274], [5.016, 5.669, 5.815], [3.93, 6.607, 8.291], [9.986, 9.59, 10.864], [1.247, 7.384, 9.14], [2.811, 4.92, 11.682], [9.648, 1.973, 6.132], [4.716, 5.544, 7.393], [1.048, 0.983, 10.217], [10.43, 6.488, 8.849], [6.643, 5.344, 5.731], [5.637, 10.237, 8.654], [2.336, 6.854, 8.049], [2.965, 3.714, 7.275], [6.07, 1.26, 8.286], [7.41, 3.107, 11.602], [7.263, 10.218, 11.978], [10.417, 3.417, 6.342], [4.815, 8.59, 6.335], [10.009, 9.842, 12.469], [9.85, 0.458, 8.375], [0.65, 0.467, 12.785], [8.59, 0.104, 12.822], [2.173, 2.47, 12.176], [1.82, 7.163, 10.651], [3.967, 4.629, 5.068], [7.546, 1.38, 7.639], [0.984, 8.976, 8.94], [5.069, 0.234, 18.17], [3.644, 0.997, 6.55], [3.87, 9.921, 6.12], [9.304, 4.615, 6.111], [4.67, 3.054, 11.582], [1.226, 3.705, 5.36], [8.963, 5.965, 9.422], [8.893, 3.774, 11.641], [8.76, 9.914, 6.293], [3.258, 1.998, 5.304], [0.194, 10.241, 9.55], [3.555, 10.285, 18.684], [6.004, 2.135, 9.627], [9.017, 4.598, 13.034], [10.261, 8.482, 13.265], [2.073, 2.758, 8.227], [3.37, 7.47, 17.804], [3.253, 9.137, 22.11], [7.551, 3.033, 16.285], [8.429, 8.008, 20.276], [1.5, 8.023, 22.395], [10.495, 4.643, 17.878], [2.224, 5.462, 19.338], [2.014, 0.782, 16.157], [8.601, 5.188, 19.554], [10.179, 7.284, 17.788], [4.928, 5.492, 19.428], [1.531, 8.103, 16.076], [10.151, 8.617, 19.306], [3.263, 7.126, 19.752], [5.12, 3.069, 20.239], [10.251, 0.11, 23.498], [8.5, 4.207, 23.924], [4.999, 4.207, 23.932], [3.838, 9.02, 15.134], [8.502, 1.401, 23.873], [1.503, 9.461, 23.922], [5.915, 7.18, 15.112], [6.207, 4.103, 15.272], [1.435, 2.984, 20.312], [10.25, 9.137, 22.109], [8.499, 9.459, 23.924], [5.0, 6.65, 23.875], [3.252, 5.357, 23.5], [10.248, 1.36, 21.914], [3.253, 0.106, 23.501], [1.498, 6.651, 23.867], [0.461, 5.938, 15.135], [1.497, 1.403, 23.871], [10.13, 3.671, 19.525], [3.366, 3.826, 19.448], [8.702, 4.641, 15.921], [6.751, 0.108, 23.5], [3.253, 3.887, 22.109], [8.499, 2.772, 22.398], [8.318, 2.742, 20.169], [6.747, 3.888, 22.111], [3.252, 1.36, 21.918], [5.001, 9.458, 23.928], [10.479, 0.823, 16.562], [6.745, 6.611, 21.918], [5.589, 9.344, 17.43], [6.748, 9.139, 22.108], [0.916, 9.908, 18.01], [10.25, 6.609, 21.914], [8.499, 8.023, 22.398], [6.749, 5.356, 23.502], [10.344, 7.866, 15.134], [5.0, 8.08, 20.254], [8.818, 5.883, 17.577], [6.9, 4.082, 17.905], [2.824, 9.32, 16.854], [1.503, 4.209, 23.924], [3.252, 6.61, 21.917], [5.004, 1.401, 23.877], [7.702, 1.226, 17.196], [8.502, 6.648, 23.868], [8.236, 0.917, 19.1], [6.628, 4.479, 19.898], [10.252, 3.885, 22.109], [5.001, 8.02, 22.399], [1.502, 2.771, 22.397], [10.252, 5.357, 23.497], [9.563, 9.75, 15.762], [6.732, 8.477, 19.294], [10.08, 1.951, 18.328], [5.0, 2.77, 22.401], [6.749, 1.362, 21.917], [1.841, 5.797, 16.874], [8.275, 9.393, 18.193], [7.408, 9.032, 16.182], [7.369, 5.685, 14.193], [9.809, 10.485, 19.899], [5.255, 5.67, 16.887], [1.536, 8.223, 20.178], [6.968, 6.96, 17.952], [4.213, 7.428, 14.377], [7.03, 8.661, 12.466], [8.488, 7.202, 15.631], [2.534, 2.22, 18.384], [0.029, 3.916, 14.6], [9.457, 2.209, 15.472], [4.807, 1.443, 17.093], [3.74, 4.152, 17.447], [6.234, 0.236, 19.359], [3.56, 6.12, 15.413], [1.854, 3.464, 15.801], [3.05, 2.4, 16.685], [1.615, 0.677, 19.699]]}, "structure_after_r2SCAN": {"cell_angstrom": [10.5, 10.5, 29.0], "elements": "O Si O Si O O O Si O O Si Si O O Si Si O Si O Si O O O O O O Si O O Si Si O Si O O O O O O O O O Si O Si Si Si Si O O O O O O O O Si Si O O O O Si Si O O Si O O O O Si O O Hf O Hf O O O O O O O Hf Hf O Hf O O O O O O O O O O O Hf O Hf O O O Hf Hf O Hf O Hf O O O O Hf O O O O O Hf Hf Hf O Hf O Hf O O O O O Hf Hf O Hf Hf Hf O Hf O Hf O Dy O Dy Dy O Dy O O Ti O O O Dy O O O O O O Ti Dy", "tags": "100110101110011100010110001110011100100000011001011110001000101100111110121121111111111222122111222222212111222122212121222111112221211222211122111111111111111111111", "positions_angstrom": [[6.109, 0.848, 12.133], [8.084, 5.656, 6.496], [2.458, 1.23, 7.692], [0.826, 1.586, 11.676], [4.097, 6.2, 9.85], [4.621, 7.228, 5.401], [2.611, 3.094, 9.716], [8.967, 0.831, 7.081], [3.776, 7.209, 12.412], [5.923, 8.015, 10.231], [3.085, 3.369, 11.245], [7.81, 8.662, 6.698], [7.625, 8.585, 8.331], [8.279, 6.963, 10.489], [3.16, 6.398, 11.179], [6.6, 9.193, 9.38], [8.011, 5.58, 8.125], [2.859, 3.557, 5.663], [8.404, 7.239, 6.169], [6.895, 7.306, 11.337], [5.014, 1.647, 7.139], [7.467, 10.131, 10.384], [10.013, 2.546, 11.71], [6.356, 9.006, 6.066], [0.539, 3.223, 7.861], [4.599, 8.04, 7.865], [6.015, 2.245, 11.242], [9.171, 4.526, 10.194], [6.447, 6.041, 12.151], [5.016, 5.669, 5.815], [3.93, 6.607, 8.291], [9.93, 9.599, 10.821], [1.243, 7.383, 9.131], [2.792, 4.887, 11.671], [9.648, 1.973, 6.132], [4.716, 5.544, 7.393], [1.08, 0.936, 10.209], [10.43, 6.488, 8.849], [6.643, 5.344, 5.731], [5.637, 10.237, 8.654], [2.336, 6.854, 8.049], [2.965, 3.714, 7.275], [6.07, 1.26, 8.286], [7.367, 3.066, 11.589], [7.228, 10.162, 11.977], [10.417, 3.417, 6.342], [4.815, 8.59, 6.335], [9.976, 9.771, 12.433], [9.85, 0.458, 8.375], [0.609, 0.405, 12.768], [8.556, 0.018, 12.823], [2.084, 2.464, 12.175], [1.804, 7.127, 10.633], [3.967, 4.629, 5.068], [7.546, 1.38, 7.639], [0.984, 8.976, 8.94], [5.031, 0.024, 17.952], [3.644, 0.997, 6.55], [3.87, 9.921, 6.12], [9.304, 4.615, 6.111], [4.613, 2.968, 11.605], [1.226, 3.705, 5.36], [8.97, 5.943, 9.41], [8.862, 3.711, 11.547], [8.76, 9.914, 6.293], [3.258, 1.998, 5.304], [0.187, 10.232, 9.538], [3.523, 10.075, 18.48], [5.971, 2.117, 9.634], [9.028, 4.579, 12.889], [10.239, 8.368, 13.127], [2.073, 2.758, 8.227], [3.365, 7.266, 17.543], [3.225, 8.958, 21.825], [7.482, 2.842, 16.038], [8.425, 7.823, 20.002], [1.473, 7.844, 22.11], [10.482, 4.462, 17.62], [2.2, 5.269, 19.064], [1.993, 0.596, 15.885], [8.579, 4.989, 19.284], [10.167, 7.124, 17.481], [4.893, 5.303, 19.155], [1.568, 7.912, 15.799], [10.125, 8.454, 19.024], [3.232, 6.94, 19.482], [5.09, 2.884, 19.959], [10.224, -0.07, 23.213], [8.472, 4.028, 23.639], [4.971, 4.028, 23.647], [3.881, 8.915, 14.958], [8.475, 1.222, 23.588], [1.475, 9.282, 23.637], [5.912, 7.044, 14.984], [6.15, 3.946, 15.044], [1.406, 2.791, 20.03], [10.222, 8.958, 21.824], [8.472, 9.28, 23.639], [4.973, 6.471, 23.59], [3.224, 5.178, 23.215], [10.22, 1.181, 21.628], [3.225, -0.073, 23.216], [1.47, 6.472, 23.582], [0.399, 5.755, 14.97], [1.469, 1.224, 23.586], [10.102, 3.469, 19.247], [3.331, 3.622, 19.188], [8.654, 4.437, 15.698], [6.723, -0.072, 23.215], [3.226, 3.708, 21.824], [8.471, 2.592, 22.113], [8.28, 2.553, 19.89], [6.719, 3.709, 21.826], [3.225, 1.181, 21.633], [4.974, 9.279, 23.642], [10.474, 0.653, 16.307], [6.718, 6.432, 21.633], [5.563, 9.127, 17.237], [6.721, 8.96, 21.823], [0.899, 9.732, 17.745], [10.223, 6.43, 21.629], [8.472, 7.843, 22.113], [6.722, 5.177, 23.217], [10.317, 7.691, 14.988], [4.97, 7.885, 19.988], [8.814, 5.699, 17.324], [6.844, 3.887, 17.652], [2.797, 9.155, 16.629], [1.476, 4.03, 23.639], [3.224, 6.431, 21.632], [4.976, 1.222, 23.592], [7.63, 1.05, 16.948], [8.474, 6.469, 23.583], [8.192, 0.725, 18.834], [6.606, 4.291, 19.635], [10.224, 3.706, 21.824], [4.973, 7.841, 22.114], [1.475, 2.592, 22.112], [10.224, 5.178, 23.212], [9.535, 9.572, 15.559], [6.708, 8.274, 19.056], [10.045, 1.759, 18.058], [4.972, 2.591, 22.116], [6.722, 1.183, 21.632], [1.844, 5.6, 16.628], [8.237, 9.214, 17.943], [7.349, 8.838, 15.95], [7.33, 5.53, 14.043], [9.788, 10.309, 19.623], [5.216, 5.496, 16.702], [1.51, 8.056, 19.897], [6.952, 6.752, 17.734], [4.228, 7.309, 14.238], [6.977, 8.599, 12.432], [8.451, 7.006, 15.427], [2.51, 2.0, 18.126], [-0.011, 3.746, 14.419], [9.426, 2.025, 15.25], [4.745, 1.196, 16.843], [3.717, 3.937, 17.195], [6.198, 0.057, 19.128], [3.558, 5.945, 15.178], [1.825, 3.289, 15.565], [3.032, 2.211, 16.43], [1.588, 0.479, 19.468]]}, "notes_on_the_results": {"known_limit": "Where our DFT code holds a lanthanide's 4f shell in the core, it uses pslibrary's PAW files with an added f projector. That projector was set by agreement with VASP, so a repeat in VASP isn't wholly independent. "}, "run_times": ["melt and quench of 2 cells with the learned potential PET-MAD, 64 runs (165 atoms): 1,990 to 5,839 s each on 4 vCPUs (AMD EPYC, Intel Xeon).", "r²SCAN relaxation in our DFT code, 128 runs (165 atoms): 114 to 1,464 s each on 16 vCPUs (AMD EPYC, Intel Xeon).", "HSE06 single point in our DFT code, 4 runs (165 atoms): 517 to 882 s each on 16 vCPUs (AMD EPYC)."]}